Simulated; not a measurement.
{"formula": "SrNbO2N", "space_group": "Ima2", "property": "effective masses", "method": {"name": "r²SCAN without spin–orbit coupling or phonons, as the bare bands' conductivity masses, averaged over each edge's carriers at 300 K", "program": "The DFT code and BoltzTraP2 26.3.1", "known_error": "In our tests against HSE06 with spin–orbit coupling, r²SCAN's mean masses were 8% off for the electrons of 12 semiconductors and 13% off for the holes of nine, which were mostly too light."}, "notes": ["A carrier's mass is the harmonic mean over directions.", "The distance to the next band is the least at one k-point, among the states within 0.1 eV of the edge.", "Coordinates of k are in the reciprocal axes of the conventional cell."], "caution": "Some of these results are doubtful; see the notes after them.", "values": {"electron_mass_mₑ": 0.35, "electron_masses_by_direction_mₑ": {"along a": 0.18, "along b": 0.35, "along c": 9.6}, "electron_density_of_states_mass_mₑ": 0.81, "effective_density_of_conduction_states_at_300_K_per_cm3": 1.8e+19, "conduction_bottom_at": "Γ", "distance_to_the_next_conduction_band_eV": 0.22, "hole_mass_mₑ": 0.55, "hole_masses_by_direction_mₑ": {"along a": 0.21, "along b": 1.6, "along c": 18}, "hole_density_of_states_mass_mₑ": 2.1, "effective_density_of_valence_states_at_300_K_per_cm3": 7.7e+19, "valence_top_at": "near k = (0, 0, 0.38)", "distance_to_the_next_valence_band_eV": 0.8}, "structure": {"cell": {"a": 5.705, "b": 5.731, "c": 8.059}, "sites": [["Sr", "4b", 0.25, 0.2464, 0], ["Nb", "4b", 0.25, 0.7353, 0.2469], ["O", "4a", 0, 0, 0.1993], ["O", "4b", 0.25, 0.6947, 0.9823], ["N", "4a", 0, 0, 0.7576]], "relaxed_in": "r²SCAN", "starting_structure": "a calculated one from the Open Quantum Materials Database"}, "ground_state": {"method": "r²SCAN", "program": "dft", "energy_above_hull_meV_per_atom": 10, "magnetic_order": "none"}, "notes_on_the_results": {"notes": ["HSE06 puts the valence top at Γ, so the holes' masses may differ from these.", "The remaining notes are on the crystal's structure and ground state.", "The crystal's relaxation began in space group C2 with 10 atoms in the primitive cell, and ended within 0.03 Å of the higher symmetry of space group Ima2.", "The crystal lies 10 meV per atom above another structure of this formula, one from OQMD in space group Ima2 too but with its atoms arranged differently.", "At its size, the gap in r²SCAN is typically 20 to 40% too narrow, by our tests, and can be under half the real one."]}, "run_times": {"this_property": ["r²SCAN single point with band energies, 5 runs (10 atoms, 192 k-points): from 10 s (bands at 113 k-points) to 20 s (bands at 269 k-points) on 16 vCPUs (AMD EPYC), summing to 78 s.", "r²SCAN single point with band energies (10 atoms, 192 k-points, bands at 1 k-point): 18 s on 4 vCPUs (AMD EPYC).", "BoltzTraP2, band interpolation and Boltzmann transport (10 atoms, 4 bands, 624 irreducible k-points): 10 s on 4 vCPUs (AMD EPYC).", "Together these used 23 vCPU-minutes."]}}